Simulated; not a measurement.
{"formula": "Rb3LaTm2S6", "space_group": "C2/m", "property": "band gap", "method": {"name": "HSE06, without phonons or spin–orbit coupling", "program": "our DFT code", "known_error": "In our tests on six semiconductors with 4f electrons in the core, HSE06's gap was narrower than the measured one, mostly an edge of absorption, by 0.35 eV on average and by up to 0.6."}, "notes": ["HSE06's band edges were sought on its k-mesh, at points where the ground state's bands lie at or near their edges, and where its own levels pointed to a narrower gap. So a place that symmetry doesn't fix is usually taken from those bands, and is only rough.", "Real 4f levels can lie within the gap, and absorb light below it.", "Coordinates of k are in the reciprocal axes of the conventional cell.", "The remaining notes are on the crystal's structure and ground state.", "Tm is calculated as trivalent, with its 4f electrons held in the core, so their moment and levels are left out. Its PAW file is pslibrary's, regenerated with an added f projector that was set by agreement with VASP.", "Tm's empty 4f level may really lie below the conduction band, and narrow the gap."], "values": {"band_gap_eV": 3.32, "gap_type": "indirect", "valence_top_at": "Γ", "conduction_bottom_at": "zone-boundary point k = (0, 1, 0)", "least_direct_gap_eV": 3.65, "least_direct_gap_at": "near k = (0.5, 0.35, −0.47)"}, "structure": {"cell": {"a": 7.077, "b": 12.255, "c": 7.964, "beta": 107.26}, "sites": [["Rb", "2a", 0, 0, 0], ["Rb", "4g", 0, 0.3362, 0], ["La", "2d", 0, 0.5, 0.5], ["Tm", "4h", 0, 0.167, 0.5], ["S", "4i", 0.2148, 0, 0.6933], ["S", "8j", 0.2399, 0.3251, 0.6944]], "relaxed_in": "r²SCAN+rVV10", "starting_structure": "a calculated one from the Alexandria database"}, "ground_state": {"method": "r²SCAN+rVV10", "program": "our DFT code", "energy_above_hull_meV_per_atom": 11, "band_gap_eV": 2.75, "magnetic_order_without_4f_moments": "none"}, "run_times": {"this_property": ["Our DFT code, HSE06 single point with band energies (12 atoms, 30 k-points, bands at 6 k-points): 3.3 min on 16 vCPUs (Intel Xeon)."]}}